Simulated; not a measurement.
{"formula": "RbPt(SO4)2", "space_group": "P-1", "property": "phonon spectrum", "method": {"name": "harmonic phonons by finite displacements in r²SCAN", "program": "The DFT code for the forces and phonopy 4.13 for the dynamical matrices, with our own scripts for the force constants, their interpolation and the sums", "known_error": "In our tests of r²SCAN on magnetic insulators, mostly with a U, the highest optical frequency at Γ, without any longitudinal shift, was typically 1% from the measured one and at worst 35% (17 crystals), and the entropy, which lacks the spins' part, up to 22% too low (4). Those tests had phonopy's usual interpolation, and not this one, which hasn't been tested against measurement. It's least sure for the softest sound waves, which it can make too stiff or too soft, and so for the displacements, above all in layers, chains or molecules."}, "notes": ["The force constants are from frozen waves at 8 distinct wavevectors, on a superlattice that is at least 8 Å across. 4 further waves were calculated apart, and the interpolation doesn't use them.", "The LO–TO splitting is from Born charges and ε∞ found by perturbation theory with PBEsol+U, on the crystal as relaxed in PBEsol+U, with a U of 2.5 eV on Pt, so the longitudinal modes and the highest frequency are less sure than the rest.", "The optical frequencies at Γ are without the shift of the longitudinal modes.", "On a superlattice under 10 Å across the displacements may be off by 5% or more, since it has few of the long waves on which they rest.", "The sums over the modes are given whether or not the crystal survives to each temperature, and leave out anharmonicity, thermal expansion and the spins' part.", "An instability between the calculated wavevectors could be missed, as could a weak one to a uniform strain.", "The Debye temperature is that of a Debye spectrum with the same mean frequency, and can lie far from the usual one, which rests on the sound waves.", "Wavevectors q are in the reciprocal axes of the conventional cell.", "The values leave out spin–orbit coupling.", "The remaining notes are on the crystal's structure and ground state.", "With spin–orbit coupling a gap in r²SCAN is usually too narrow, so it needn't be nearer the real one than the gap without.", "The magnetic orders were compared without spin–orbit coupling, which is strong on Pt, and can change which is lowest.", "r²SCAN can choose the wrong magnetic order, or give one to a crystal that really has none."], "caution": "The crystal's structure or ground state is in some doubt; see the notes after the results.", "structure": {"cell": {"a": 4.185, "b": 5.059, "c": 8.877, "alpha": 78.02, "beta": 89.15, "gamma": 75.52}, "sites": [["Rb", "1a", 0, 0, 0], ["Pt", "1g", 0, 0.5, 0.5], ["S", "2i", 0.4572, 0.6153, 0.7372], ["O", "2i", 0.2111, 0.7301, 0.5975], ["O", "2i", 0.2428, 0.5903, 0.3142], ["O", "2i", 0.3224, 0.4496, 0.8617], ["O", "2i", 0.4498, 0.1474, 0.2295]], "relaxed_in": "r²SCAN", "starting_structure": "a calculated one from the Alexandria database"}, "values": {"has_imaginary_modes": false, "highest_frequency_cm-1": 1326, "optical_frequencies_at_gamma_cm-1": [57, 66, 72, 83, 103, 109, 152, 182, 190, 201, 247, 271, 286, 289, 326, 415, 434, 520, 536, 557, 568, 577, 602, 681, 717, 783, 808, 874, 913, 1151, 1187, 1296, 1298], "highest_longitudinal_frequency_at_gamma_cm-1": 1326, "frequencies_at_zone_boundary_cm-1": {"q = (0, 0, 1/2)": [28, 30, 31, 51, 52, 75, 101, 108, 109, 141, 185, 187, 209, 247, 272, 287, 296, 325, 413, 436, 520, 537, 557, 576, 577, 605, 681, 719, 783, 808, 903, 912, 1186, 1189, 1298, 1300], "q = (0, 1/2, 1/2)": [31, 37, 41, 56, 76, 79, 82, 103, 115, 134, 183, 183, 208, 246, 274, 288, 294, 327, 414, 436, 519, 537, 556, 574, 574, 601, 683, 724, 782, 813, 881, 910, 1162, 1175, 1309, 1321], "q = (0, 1/2, 0)": [31, 41, 50, 53, 61, 77, 95, 103, 110, 142, 180, 192, 201, 246, 272, 286, 292, 328, 415, 434, 520, 536, 557, 571, 575, 602, 681, 726, 782, 814, 869, 911, 1149, 1180, 1310, 1321], "q = (1/2, 1/2, 1/2)": [47, 59, 69, 73, 81, 88, 102, 119, 124, 158, 183, 200, 216, 230, 257, 282, 314, 314, 383, 416, 529, 551, 562, 568, 572, 606, 692, 715, 781, 860, 868, 926, 1146, 1149, 1316, 1319], "q = (1/2, 0, 0)": [50, 59, 65, 72, 72, 81, 106, 126, 127, 140, 186, 209, 212, 228, 258, 280, 310, 315, 379, 421, 531, 549, 561, 566, 575, 607, 694, 716, 779, 859, 877, 937, 1146, 1157, 1301, 1308], "q = (1/2, 1/2, 0)": [56, 61, 66, 67, 75, 89, 112, 120, 126, 139, 184, 211, 214, 230, 258, 281, 312, 315, 379, 421, 528, 549, 561, 565, 576, 607, 691, 715, 781, 854, 874, 926, 1141, 1154, 1313, 1323], "q = (1/2, 0, 1/2)": [56, 57, 63, 69, 79, 88, 92, 124, 129, 157, 185, 199, 213, 228, 256, 281, 312, 313, 383, 417, 531, 551, 561, 567, 573, 607, 693, 716, 780, 866, 870, 936, 1149, 1154, 1302, 1308]}, "dispersion_cm-1": {"(ζ, 0, 0)": {"ζ = 0": [0, 0, 0, 59, 66, 75, 83, 104, 109, 152, 182, 190, 201, 263, 271, 286, 290, 340, 415, 434, 520, 557, 562, 571, 577, 602, 681, 718, 783, 873, 905, 913, 1151, 1187, 1298, 1300], "ζ = 1/4*": [38, 41, 58, 67, 74, 75, 89, 103, 144, 164, 165, 199, 204, 233, 270, 274, 303, 330, 407, 419, 544, 551, 561, 570, 576, 589, 701, 708, 784, 870, 890, 926, 1149, 1170, 1299, 1305], "ζ = 1/2": [50, 59, 65, 72, 72, 81, 106, 126, 127, 140, 186, 209, 212, 228, 258, 280, 310, 315, 379, 421, 531, 549, 561, 566, 575, 607, 694, 716, 779, 859, 877, 937, 1146, 1157, 1301, 1308]}, "(0, ζ, 0)": {"ζ = 0": [0, 0, 0, 58, 66, 77, 85, 109, 114, 152, 182, 190, 201, 247, 271, 286, 290, 326, 415, 434, 520, 536, 557, 569, 577, 602, 681, 725, 783, 811, 875, 913, 1151, 1187, 1298, 1319], "ζ = 1/4*": [24, 28, 37, 57, 65, 81, 86, 110, 112, 147, 181, 191, 201, 247, 269, 284, 293, 328, 415, 434, 520, 536, 557, 570, 576, 602, 681, 725, 782, 813, 873, 912, 1151, 1184, 1303, 1321], "ζ = 1/2": [31, 41, 50, 53, 61, 77, 95, 103, 110, 142, 180, 192, 201, 246, 272, 286, 292, 328, 415, 434, 520, 536, 557, 571, 575, 602, 681, 726, 782, 814, 869, 911, 1149, 1180, 1310, 1321]}, "(0, 0, ζ)": {"ζ = 0": [0, 0, 0, 58, 66, 72, 93, 109, 115, 152, 182, 190, 205, 247, 271, 286, 295, 326, 415, 435, 520, 536, 557, 574, 577, 604, 681, 719, 783, 808, 898, 913, 1184, 1187, 1298, 1298], "ζ = 1/4*": [14, 19, 30, 50, 57, 79, 96, 109, 112, 147, 183, 189, 207, 247, 271, 286, 295, 326, 414, 436, 520, 537, 557, 575, 577, 605, 681, 719, 783, 808, 901, 913, 1185, 1188, 1298, 1299], "ζ = 1/2": [28, 30, 31, 51, 52, 75, 101, 108, 109, 141, 185, 187, 209, 247, 272, 287, 296, 325, 413, 436, 520, 537, 557, 576, 577, 605, 681, 719, 783, 808, 903, 912, 1186, 1189, 1298, 1300]}}, "density_of_states": {"bin_width_cm-1": 100, "percent_of_modes": [19, 14, 13, 6, 4, 16, 3, 6, 5, 3, 0, 6, 1, 5]}, "mean_frequency_cm-1": 467, "mean_frequency_by_element_cm-1": {"Rb": 71, "Pt": 147, "S": 645, "O": 513}, "debye_temperature_of_the_mean_frequency_K": 897, "widest_gap_cm-1": 204, "branch_groups": [{"branches": 18, "range_cm-1": [0, 340], "kinetic_energy_percent": {"O": 56, "Rb": 17, "Pt": 16, "S": 11}}, {"branches": 2, "range_cm-1": [379, 436], "kinetic_energy_percent": {"O": 98}}, {"branches": 6, "range_cm-1": [519, 607], "kinetic_energy_percent": {"O": 80, "S": 19}}, {"branches": 2, "range_cm-1": [681, 726], "kinetic_energy_percent": {"O": 75, "S": 23}}, {"branches": 1, "range_cm-1": [779, 789], "kinetic_energy_percent": {"O": 70, "S": 30}}, {"branches": 3, "range_cm-1": [808, 937], "kinetic_energy_percent": {"O": 81, "S": 19}}, {"branches": 2, "range_cm-1": [1141, 1190], "kinetic_energy_percent": {"O": 72, "S": 28}}, {"branches": 2, "range_cm-1": [1295, 1326], "kinetic_energy_percent": {"O": 56, "S": 44}}], "zero_point_energy_meV_per_atom": 86.9, "vibrational_free_energy_meV_per_atom": {"50 K": 86, "100 K": 84, "200 K": 72, "298 K": 53, "600 K": -35, "1000 K": -204}, "vibrational_entropy_J_per_K_mol_atoms": {"50 K": 3.1, "100 K": 7.6, "200 K": 15.0, "298 K": 21.0, "600 K": 34.5, "1000 K": 46.1}, "isochoric_heat_capacity_J_per_K_mol_atoms": {"50 K": 4.7, "100 K": 8.4, "200 K": 13.4, "298 K": 16.7, "600 K": 21.6, "1000 K": 23.5}, "isochoric_specific_heat_at_298_K_J_per_g_K": 0.423, "mean_on_site_force_constant_N_per_m": {"Rb": 28, "Pt": 473, "S": 1126, "O": 361}, "rms_displacement_along_one_axis_at_298_K_Å": {"Rb": 0.15, "Pt": 0.104, "S": 0.112, "O": 0.135}, "rms_displacement_along_one_axis_at_0_K_Å": {"Rb": 0.055, "Pt": 0.034, "S": 0.046, "O": 0.064}, "rms_displacement_by_axis_at_298_K_Å": {"Rb": {"a": 0.146, "b": 0.153, "c": 0.152}, "Pt": {"a": 0.092, "b": 0.112, "c": 0.107}, "S": {"a": 0.105, "b": 0.117, "c": 0.103}, "O": {"a": 0.129, "b": 0.138, "c": 0.131}}}, "ground_state": {"method": "r²SCAN", "program": "dft", "energy_above_hull_meV_per_atom": 7, "magnetic_order": "antiferromagnetic"}, "notes_on_the_results": {"notes": ["For the interpolation, each force constant, apart from the dipoles' part, which is summed by Ewald's method, is shared among its pair's periodic images, with weights that fall as the seventh power of their distance, and the shares are then adjusted to meet Born and Huang's conditions of rotational invariance and zero stress. That leaves the modes at the superlattice's own wavevectors as they were calculated.", "Calculated apart, the lowest mode is 36 cm⁻¹ at q = (1/4, 0, −1/2), where the interpolation gives 39, and 30 cm⁻¹ at q = (1/5, 1/5, 0), where the interpolation gives 32, and 42 cm⁻¹ at q = (1/5, 2/5, 3/5), where the interpolation gives 41, and 37 cm⁻¹ at q = (−1/6, 1/3, 1/2), where the interpolation gives 41.", "The zone's boundary is listed only where a wave doubles the cell. The softest mode there has 45% of its kinetic energy on O, 35% on Rb and 20% on S. O moves furthest.", "The forces are those of its calculated antiferromagnetic order at 0 K.", "The dispersion's lines are in the reciprocal axes of the conventional cell, and run from Γ up to the wave that doubles the primitive cell. A point with * is interpolated, which is least sure for the lowest branches, and can make a real mode imaginary, or an imaginary one real. At ζ = 0 the longitudinal modes have their shift for that direction. On a superlattice under 10 Å across, a low mode with * can be off by half or more, as one was in our test of HfVGe.", "The remaining notes are on the crystal's structure and ground state.", "Without a U, the gap in r²SCAN of a compound with moments on an open d shell can be several times too narrow."]}, "run_times": {"this_property": ["r²SCAN single point, 256 runs (spin-polarised): from 27 s (24 atoms, 160 k-points) to 13 min (120 atoms, 40 k-points) on 16 vCPUs, summing to 10 h.", "PBEsol+U single point, 4 runs (24 atoms, spin-polarised): from 8 s (36 k-points) to 39 s (140 k-points) on 16 vCPUs (Intel Xeon), summing to 83 s.", "PBEsol+U single point, 2 runs (24 atoms, 16 k-points, spin-polarised, light settings): 14 to 20 s each on 4 vCPUs (Intel Xeon).", "PBEsol+U search for the lowest filling of the orbitals, 2 runs (24 atoms, 12 k-points, spin-polarised, light settings): 11 to 13 s each on 4 vCPUs (Intel Xeon).", "PBEsol+U relaxation (24 atoms, 72 k-points, spin-polarised, 9 steps): 33 s on 16 vCPUs (Intel Xeon).", "PBEsol+U single point with band energies, 2 runs (24 atoms, 140 k-points, spin-polarised): 46 s (bands at 106 k-points) and 60 s (bands at 197 k-points) on 16 vCPUs (Intel Xeon).", "PBEsol+U DFPT permittivity and Born charges with their ground state (24 atoms, 140 k-points, further k-points of its own for the field's response, spin-polarised): 3.3 min on 16 vCPUs (Intel Xeon).", "phonopy, phonon spectrum and thermal properties from given force constants (12 atoms): 17 s on 4 vCPUs (Intel Xeon).", "phonopy, phonon spectrum and thermal properties from given force constants (12 atoms): 77 s on 1 vCPU (Intel Xeon).", "phonopy, phonon density of states from given force constants (12 atoms): 31 s on 1 vCPU (Intel Xeon).", "phonopy, phonon dispersion from given force constants (12 atoms): 1 s on 1 vCPU (Intel Xeon).", "Together these used 164 vCPU-hours."]}}